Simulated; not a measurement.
{"formula": "YRu2", "space_group": "P6_3/mmc", "property": "a calculation that gave no result", "of": {"calculation": "magnetocrystalline anisotropy", "settings": {"functional": "r2SCAN", "self-consistent": false}}, "method": {"name": "magnetocrystalline anisotropy, for the crystal as relaxed in r²SCAN", "program": "dft"}, "caution": "The crystal's structure or ground state is in some doubt; see the notes after the results.", "structure": {"cell": {"a": 5.223, "c": 8.951}, "sites": [["Y", "4f", "1/3", "2/3", 0.0677], ["Ru", "2a", 0, 0, 0], ["Ru", "6h", 0.8296, 0.6592, 0.25]], "relaxed_in": "r²SCAN", "starting_structure": "a calculated one from the Materials Project"}, "ground_state": {"method": "r²SCAN", "program": "dft", "energy_above_hull_meV_per_atom": 0, "magnetic_order": "ferromagnetic", "kind_of_order_is_decided_in_this_method": false}, "notes_on_the_results": {"notes": ["The anisotropy is not settled, since the spins' response to spin–orbit coupling could not be solved.", "The remaining notes are on the crystal's structure and ground state.", "Learned potentials relaxed some other structures of this formula and put them higher, and DFT didn't calculate them, so one may still be lower.", "The magnetic order is undecided, since the lowest states are too close to rank with confidence. DFT often gives a metal weak moments that the real one lacks, so this one's may not be real."]}, "run_times": {"this_calculation": ["r²SCAN single point with force-theorem magnetic anisotropy (12 atoms, 245 k-points, spin-polarised): 25 s on 16 vCPUs (AMD EPYC).", "pymatgen, Ewald sums of magnetic dipoles: 1 s on 4 vCPUs (AMD EPYC).", "r²SCAN single point with force-theorem magnetic anisotropy, stopped by an error (12 atoms, 245 k-points, 1,960-point k-mesh for the non-self-consistent bands, spin-polarised): 69 s on 16 vCPUs (AMD EPYC).", "Together these used 25 vCPU-minutes."]}}